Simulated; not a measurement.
{"step": "CH3Cl* → CH3* + Cl*", "face": "C54-TiSi₂(131)", "about": "Part of a network of reactions for the thermal atomic layer deposition of TiSi2 on itself. The slab was cut from the crystal at rev-vdW-DF2's lattice (a = 4.805, b = 8.267, c = 8.541 Å), and is 7.5 Å thick, with its lowest 50% of atoms held and Si and Ti outermost. In rev-vdW-DF2 its surface energy is 10% above that of the lowest face that was tried, (111), at chemical potentials midway between those of the film's equilibria with its two neighbouring solids. In rev-vdW-DF2's tests of this slab with Cl, CO and an adatom, a finer k-mesh than the energies' moved an energy of adsorption by up to 0.01 eV (0.8%), a wider cell (where the site was the same) by 0.008 eV (0.5%), and more held layers by 0.01 eV (0.7%), where the percentages are of those energies' mean size. By rev-vdW-DF2's static energies this ending would take up more Si even at the film's Si-poor limit, so a lone fragment here binds to a face that would probably be partly covered. The film is taken to be this form of the crystal, though it may grow in another, or be amorphous.", "method": "Plane-wave PAW DFT in our DFT code. rev-vdW-DF2 made the structures and vibrations, from starts that learned potentials proposed, and r²SCAN+rVV10, optB88-vdW and RPBE are single points on those structures. optB88-vdW is close kin to rev-vdW-DF2, so their agreement shows little, and RPBE has no dispersion, so it binds large fragments too weakly. A star marks what is adsorbed. Each fragment is alone in its cell on a clean face, where a film that grows is crowded and rough. Energies are electronic, with no zero-point energy unless they say so. The slab is Ti24Si48, with its lowest 36 atoms held, in a cell of 1.11 nm² by 25 Å, with a dipole correction. Its k-mesh is 2×2 shifted for structures and 3×3 shifted for energies, which are extrapolated from a Gaussian smearing of 0.2 eV. Each energy had a search for lower electronic states. rev-vdW-DF2's also tested for a magnet, and the other methods have spin only where it found one. Wavenumbers are with the slab held still, so by the reduced mass the stretch of a bond to one of its atoms is too low, by up to about half where that atom is much the lighter. Reactants and products are each at their lowest found, and apart, from runs that aren't among those timed here. Free molecules and solids were relaxed in rev-vdW-DF2 too, in cells and meshes of their own, and each method has one cutoff for them and the slab. Atoms count as bonded within 1.22 times the sum of their covalent radii plus 0.1 Å, and hollows of different stacking aren't told apart.", "search": "The learned potential PET-MAD began 18 scans and 40 guesses with the bonds half made, and refined the lowest, which it also tried at 24 other places. Another learned potential climbed from 32 copies of the lowest tops. DFT tried 4 of the lowest paths, and a lower one may exist. Moves between sites and conformers are taken to be faster than the step. One calculator jumped between all these structures, which is the likely cause of any warning on its trajectory's energy.", "known_errors": ["Against 15 barriers of small molecules on Ru, Rh, Ir and NiAl, derived from measurements (three are those of functionals that match molecular beams, one of them RPBE), the mean absolute error was 0.41 eV (46% of the mean size) in rev-vdW-DF2, 0.50 (55%) in r²SCAN+rVV10, 0.35 (39%) in optB88-vdW and 0.16 (18%) in RPBE. On average rev-vdW-DF2 put the 7 from the gas 0.56 eV (77%) too low, the 5 splittings on the surface 0.29 eV (31%) too low and the 3 recombinations 0.28 eV (22%) too high. In rev-vdW-DF2, 29 differences between them of over 0.2 eV (0.87 on average) were 58% off, and 86% had the right sign. So rev-vdW-DF2 missed our pass mark (0.2 eV and 25%, with differences under 50% off and 85% right in sign). RPBE met it. Trends between faces are barely tested. No measured case had a halogen, a precursor or a large ligand, or was on Mo or a silicide.", "A random 162 steps were searched again on PET-MAD alone, about three times as hard and from another seed. In rev-vdW-DF2 its top was over 0.1 eV lower (about 14% of a typical barrier) in 24, and that much higher in 11. Only 10 of the lower ones were converged saddles that lead to the products, and those were at most 0.5 eV lower.", "As a test of the program alone, VASP made r²SCAN+rVV10 single points on the same structures for 1099 steps of smaller fragments without spin. Its barriers differed from our DFT code's by a mean 0.004 eV (0.6% of their mean size), and by at most 0.03."], "outcome": "The top is a saddle that was converged on DFT's forces, with a negative curvature along its mode. DFT relaxations from its two sides gave the structures before and after it. Those could stop at 0.05 eV/Å, so either may be a shelf and no true minimum.", "top_above_the_reactants_eV": {"rev-vdW-DF2": 0.58, "r²SCAN+rVV10": 0.55, "optB88-vdW": 0.5, "RPBE": 0.55, "range": "0.08 eV, 15% of their mean size (0.08 eV without RPBE)"}, "top_above_the_free_molecule_eV": {"rev-vdW-DF2": -0.36, "r²SCAN+rVV10": -0.46, "optB88-vdW": -0.47, "RPBE": 0.19, "range": "0.66 eV, 178% of their mean size (0.11 eV without RPBE)", "signs": "differ, but only by RPBE's"}, "reaction_energy_eV": {"rev-vdW-DF2": -1.79, "r²SCAN+rVV10": -1.91, "optB88-vdW": -1.84, "RPBE": -1.67, "range": "0.24 eV, 13% of their mean size (0.12 eV without RPBE)", "signs": "agree"}, "rates": {"about": "By transition-state theory, at kT/h over the highest in free energy of the top and the two sides, with no tunnelling, diffusion or count of equivalent paths. Where two fragments meet, a constant is per site, and is to be multiplied by both coverages. The adsorbate's atoms vibrate harmonically on a rigid slab, with imaginary modes and those under 50 cm⁻¹ raised to that, which understates the entropy of what is loosely bound.", "°C": [200, 300, 400], "forward": {"rev-vdW-DF2_zero_point_change_to_the_top_eV": -0.11, "rev-vdW-DF2_prefactor_over_the_top_at_300_°C_per_s": "2.7e+13", "log10_rate_constant_per_s": {"rev-vdW-DF2": [8.4, 9.4, 10.1], "r²SCAN+rVV10": [8.7, 9.6, 10.3], "optB88-vdW": [9.2, 10.0, 10.6], "RPBE": [8.6, 9.6, 10.2], "range": [0.8, 0.6, 0.5], "range_without_RPBE": [0.8, 0.6, 0.5]}}, "backward": {"rev-vdW-DF2_zero_point_change_to_the_top_eV": -0.06, "rev-vdW-DF2_prefactor_over_the_top_at_300_°C_per_s": "1.3e+14", "log10_rate_constant_per_s": {"rev-vdW-DF2": [-10.7, -6.2, -3.1], "r²SCAN+rVV10": [-11.6, -7.1, -3.8], "optB88-vdW": [-10.4, -6.0, -3.0], "RPBE": [-9.1, -4.9, -2.0], "range": [2.5, 2.2, 1.8], "range_without_RPBE": [1.2, 1.1, 0.8]}}, "from_the_gas": {"about": "Of an ideal gas that is trapped at every collision, and then either leaves or takes this step, on 15 sites a nm².", "collisions_per_site_and_s_at_10_Pa": [11000.0, 10000.0, 9500.0], "log10_chance_per_collision": {"rev-vdW-DF2": [0.0, 0.0, 0.0], "r²SCAN+rVV10": [0.0, 0.0, 0.0], "optB88-vdW": [0.0, 0.0, 0.0], "RPBE": [-3.4, -2.9, -2.6], "range": [3.4, 2.9, 2.6], "range_without_RPBE": [0.0, 0.0, 0.0]}}}, "in_rev-vdW-DF2": {"apart": {"CH3Cl*": "Cl to 1 Ti", "CH3*": "C to 1 Si", "Cl*": "Cl to 1 Ti"}, "along_the_path": {"before": {"eV_against_the_top_on_the_structures_mesh": -0.53, "parting_C1–Cl5_Å": 1.82, "bonded": "Cl to 1 Ti"}, "top": {"eV_against_the_top_on_the_structures_mesh": 0.0, "parting_C1–Cl5_Å": 2.38, "bonded": "Cl to 1 Ti"}, "after": {"eV_against_the_top_on_the_structures_mesh": -2.08, "parting_C1–Cl5_Å": 5.04, "bonded": "C to 1 Ti; Cl to 1 Ti"}}, "at_the_top": {"bonds_to_the_slab_Å": {"Cl5–Ti(s)": [2.3]}, "own_bonds_Å": {"C1–H2": 1.09, "C1–H3": 1.09, "C1–H4": 1.09}, "bader_charge_e": -0.4, "bader_charges_e": {"C1": -0.05, "H2": 0.06, "H3": 0.05, "H4": 0.05, "Cl5": -0.51}, "work_function_eV": {"clean": 4.38, "with_it": 4.43}, "d_band_centre_of_the_bonded_atoms_when_clean_eV": 0.95, "moment_of_the_cell_μB": 0.81, "largest_move_of_a_slab_atom_Å": 0.14, "wavenumbers_cm-1": "265i 48 56 58 95 105 242 529 581 857 1363 1364 3004 3174 3186", "structure_Å": "C1 0.00 0.00 3.19; H2 -0.19 -0.05 4.26; H3 -0.31 0.89 2.64; H4 0.81 -0.61 2.78; Cl5 -1.77 -1.35 2.36; Ti(s) -1.83 -1.54 0.06"}}, "notes": ["No barrier was sought between the gas and its adsorbed state."], "run_times": ["a search for a fragment's poses with the learned potential PET-MAD (77 atoms): 154 s on 16 vCPUs (Intel Xeon).", "a search for a step's saddles with the learned potential PET-MAD (77 atoms): 774 s on 16 vCPUs (AMD EPYC).", "rev-vdW-DF2 search for a saddle and its ends in our DFT code, with the learned potential PET-MAD choosing the steps, 3 runs (77 atoms): 295 to 2,079 s each on 16 vCPUs (AMD EPYC, Intel Xeon).", "rev-vdW-DF2 relaxation of a slab in our DFT code (72 atoms): 31 s on 16 vCPUs (AMD EPYC).", "rev-vdW-DF2 single point on a slab in our DFT code, with a search for lower electronic states, 4 runs (72 to 77 atoms): 14 to 344 s each on 16 vCPUs (AMD EPYC).", "r²SCAN+rVV10 single point on a slab in our DFT code, with a search for lower electronic states, 3 runs (72 to 77 atoms): 104 to 652 s each on 16 vCPUs (AMD EPYC, Intel Xeon).", "optB88-vdW single point on a slab in our DFT code, with a search for lower electronic states, 3 runs (72 to 77 atoms): 31 to 378 s each on 16 vCPUs (AMD EPYC).", "RPBE single point on a slab in our DFT code, with a search for lower electronic states, 3 runs (72 to 77 atoms): 40 to 257 s each on 16 vCPUs (AMD EPYC, Intel Xeon).", "searches for saddles and their ends with a learned potential, and not DFT (77 atoms): 40 s on one shared H100.", "rev-vdW-DF2 force constants of an adsorbate by finite differences in our DFT code, 2 runs (77 atoms): 528 to 546 s each on 16 vCPUs (AMD EPYC, Intel Xeon)."]}